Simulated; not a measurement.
{"formula": "CdAl4As4S", "space_group": "R3m", "property": "vacancy", "of": {"defect": "As vacancy", "site": ["As", "3a", 0, 0, 0.948], "ends_as": "Cd on As's site beside a vacancy of Cd", "charge": 0}, "method": {"name": "r²SCAN supercell, relaxed in a fixed cell", "program": "dft", "known_error": "In 25 pure metals the vacancy's energy was 0.3 eV from the measured one on average and up to 1.1 eV off, and five vacancies other than O's in compounds with a gap were 0.2 to 1.1 eV too low; no alloy or metallic compound was checked, and of magnetic compounds only two oxides, whose O vacancies were 0.3 and 0.9 eV too high."}, "notes": ["It is in a supercell of 70 atoms that repeats every 10.7 Å.", "In the compound the chemical potential of As is at most its element's, and wherever it is lower, the vacancy costs less by as much.", "Only the neutral defect was calculated, though in a crystal with a gap a charged one may cost less.", "An element's sites are numbered in the order in which the structure lists them.", "The remaining notes are on the crystal's structure and ground state.", "The gap in r²SCAN is typically 20 to 30% too narrow, by our tests."], "structure": {"cell": {"a": 4.029, "c": 49.662}, "sites": [["Cd", "3a", 0, 0, 0], ["Al", "3a", 0, 0, 0.1995], ["Al", "3a", 0, 0, 0.4012], ["Al", "3a", 0, 0, 0.5988], ["Al", "3a", 0, 0, 0.8002], ["As", "3a", 0, 0, 0.1498], ["As", "3a", 0, 0, 0.549], ["As", "3a", 0, 0, 0.7505], ["As", "3a", 0, 0, 0.948], ["S", "3a", 0, 0, 0.3555]], "relaxed_in": "r²SCAN", "starting_structure": "a calculated one, made by putting other elements into a structure from the Materials Project or the Crystallography Open Database and relaxing it with the learned potential PET-OMat"}, "values": {"formation_energy_with_its_atom_put_in_its_element_eV": 3.95, "the_same_with_no_atom_moved_eV": 4.81, "element_as": "black As (space group Cmce, not its usual form)", "change_of_net_moment_muB": 1.0}, "ground_state": {"method": "r²SCAN", "program": "dft", "energy_above_hull_meV_per_atom": 0, "magnetic_order": "none"}, "notes_on_the_results": {"notes": ["Of the sites that DFT relaxed, the cheapest is As4.", "Relaxing moves the nearest atoms: 3 Al by 0.17 to 0.29 Å outwards; 1 Cd by 2.01 Å inwards. One Cd atom moves into the empty site and leaves its own, so the defect is an antisite beside a vacancy of Cd. The distances that shorten by 0.4 Å or more, to under 3.6 Å, are 2 Al–Cd from 4.10 to 2.78 Å and 1 Al–Cd from 4.10 to 3.11 Å.", "The crystal's gap in r²SCAN is 1.96 eV, and the vacancy leaves 1.0 electrons in it, about 0.8 eV above the valence band, and 3.0 empty states in it, about 1.5 eV above the valence band.", "A learned potential (PET-OMat) gave DFT its first guesses, and found no other low minimum by pushing the atoms around this vacancy. From the undistorted crystal, DFT reached the same energy. Also relaxed: As2, 0.68 eV higher (its largest move is Al's 0.40 Å, its shortest new contact is Al–Al at 3.23 Å and its highest filled level lies about 0.9 eV above the valence band); As1, 0.70 eV higher (its largest move is Al's 0.38 Å, its shortest new contact is Al–Al at 3.30 Å and its highest filled level lies about 0.8 eV above the valence band); As3, 0.76 eV higher (its largest move is Al's 0.42 Å, its shortest new contact is Al–Al at 3.22 Å and its highest filled level lies about 0.6 eV above the valence band)."]}, "run_times": {"this_property": ["The learned potential PET-OMat, relaxations of a supercell with a vacancy (69 atoms, 4 defect positions): 67 s on 16 vCPUs (AMD EPYC).", "r²SCAN relaxation in a fixed cell, 17 runs (4 k-points): from 28 s (70 atoms, 5 steps) to 86 s (69 atoms, spin-polarised, 7 steps) on 16 vCPUs, summing to 15 min.", "r²SCAN single point, 21 runs (69 atoms, spin-polarised): from 29 s (4 k-points) to 97 s (12 k-points) on 16 vCPUs, summing to 16 min.", "r²SCAN single point, 2 runs (10 atoms): 11 s (28 k-points) and 23 s (84 k-points) on 4 vCPUs (AMD EPYC).", "Together these used 8.7 vCPU-hours.", "Its runs, timed or not, include those on the perfect crystal, but not any shared ones behind its element's energy."]}}